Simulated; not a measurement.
{"formula": "Cs2KAl3F12", "space_group": "R-3m", "property": "relaxed structure and formation energy", "method": {"name": "r²SCAN", "program": "dft", "known_error": "On oxides and halides in our tests, it missed measured formation enthalpies by 0.07 eV per atom and volumes by 1% on average. Its competing phases and elements may have used one too. Put on one zero, their energies agreed within 0.13 meV per atom in nine of ten, but about one magnetic run in fifty ended in another state."}, "notes": ["A learned potential took the relaxation's first steps, and DFT finished it. No distortion of lower symmetry was looked for, except any that an order of spins or orbitals brings, so the crystal may be unstable against one.", "The hull is built from a list of measured and predicted phases of these elements, in the same method. Most of those were relaxed by a learned potential and then loosely by DFT, which in a few left the potential's cell as it was.", "A label such as F1 counts that element's sites, in the structure's order.", "The formation energy is relative to bcc Cs, bcc K, fcc Al and F₂ molecules.", "Our list of phases has no other structure of this formula, so none was compared.", "The gap of a halide in r²SCAN is typically 25 to 35% too narrow, by our tests."], "caution": "Some of these results are doubtful; see the notes after them.", "values": {"formation_energy_eV_per_atom": -3.666, "energy_above_hull_meV_per_atom": 0, "cohesive_energy_eV_per_atom": 4.97, "band_gap_eV": 8.11, "gap_is_direct": false, "least_direct_gap_eV": 8.13, "density_g_per_cm3": 3.77, "volume_Å3_per_atom": 15.04, "magnetic_order": "none", "dimensions_of_bonding": 3, "is_polar": false, "nearest_neighbours_Å": {"Al–F": 1.75, "K–F": 2.59, "Cs–F": 2.98}, "neighbours": {"Cs": "15 F at 2.98 to 3.57 Å", "K": "6 F at 2.59 Å [KF₆ octahedron, angles 86 to 94°; 6 more F at 3.36 Å]", "Al": "6 F (2 at 1.75 and 4 at 1.84 Å) [AlF₆ octahedron]", "F1": "2 Al at 1.84 Å (147° apart) and 2 Cs at 3.29 and 3.46 Å", "F2": "1 Al at 1.75 Å, 1 K at 2.59 Å and 3 Cs (1 at 2.98 and 2 at 3.57 Å)"}, "shortest_distances_of_other_pairs_Å": {"Al–Al": 3.53, "K–Al": 3.73}, "lowest_mixture_of_other_formulas": [{"formula": "CsAlF4", "space_group": "P-62m", "share_of_atoms": 0.667, "formation_energy_eV_per_atom": -3.653, "structure_is_from": "the Materials Project"}, {"formula": "KAlF4", "space_group": "P2_1/m", "share_of_atoms": 0.333, "formation_energy_eV_per_atom": -3.653, "structure_is_from": "the Materials Project"}], "energy_above_that_mixture_meV_per_atom": -13}, "structure": {"cell": {"a": 7.07, "c": 18.76}, "sites": [["Cs", "6c", 0, 0, 0.3829], ["K", "3a", 0, 0, 0], ["Al", "9d", 0.5, 0, 0.5], ["F", "18h", 0.1244, 0.8756, 0.1597], ["F", "18h", 0.1541, 0.8459, 0.7402]], "relaxed_in": "r²SCAN", "before_relaxation": {"source": "a calculated one from the Materials Cloud three-dimensional crystals database, as copied in the data set Massive Atomic Diversity", "space_group": "R-3m", "cell": {"a": 7.106, "c": 18.681}, "sites": [["Cs", "6c", 0, 0, 0.3807], ["K", "3a", 0, 0, 0], ["Al", "9d", 0.5, 0, 0.5], ["F", "18h", 0.1246, 0.8754, 0.1597], ["F", "18h", 0.1544, 0.8456, 0.7392]]}}, "notes_on_the_results": {"notes": ["In a separate calculation of its elastic constants at 0 K, a strain lowered the structure's energy, so it came out mechanically unstable. These values are for it undistorted.", "The relaxed crystal is itself among the listed phases, one from Alexandria.", "No moments survive from a start with parallel spins.", "The band gap is indirect, from the zone-boundary point k = (0, 0, 1.5) to Γ. The least direct gap lies at Γ. Here k is in the reciprocal axes of the conventional cell."]}, "run_times": {"relaxation_and_ground_state": ["r²SCAN single point, 2 runs (18 atoms): 8 s (162 k-points) and 15 s (50 k-points, spin-polarised) on 4 vCPUs (AMD EPYC).", "r²SCAN relaxation (18 atoms, 50 k-points, 5 steps): 12 s on 4 vCPUs (AMD EPYC).", "r²SCAN single point with band energies, 2 runs (18 atoms, 50 k-points): 9 s (bands at 6 k-points) and 16 s (bands at 32 k-points) on 4 vCPUs (AMD EPYC).", "Together these used 4.0 vCPU-minutes."]}}